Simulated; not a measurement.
{"formula": "Ba2CrPuO6", "space_group": "Fm-3m", "property": "effective masses", "method": {"name": "r²SCAN+U without spin–orbit coupling or phonons, as the bare bands' conductivity masses, averaged over each edge's carriers at 300 K", "program": "The DFT code and BoltzTraP2 26.3.1", "known_error": "We have no test on magnets or on bands as narrow as its electrons', whose masses depend strongly on the functional and the U, and whose real carriers often hop as small polarons."}, "notes": ["The distance to the next band is the least at one k-point, among the states within 0.1 eV of the edge.", "A density-of-states mass is that of one band with both spins which would hold as many carriers.", "The moments are held in their order, which a real crystal may have lost at 300 K. Another order, even of nearly the same energy, can halve or double a heavy mass.", "Values are capped at 50 mₑ. A heavier mass is only rough, and the interpolation's noise can make it far too light.", "These masses can depend strongly on the U, and with the same U two codes differed by a quarter in one of our tests. Real carriers in such a crystal may hop as small polarons, which are left out.", "In reality an actinide's 5f bands are much changed by spin–orbit coupling and by correlation, which are left out, so the figures for any edge that is made of them are only a rough guide.", "The remaining notes are on the crystal's structure and ground state.", "A partly filled 5f shell has several states in r²SCAN, and a calculation can end in one that is up to 0.1 eV per atom above the lowest, with another gap and another ranking of the magnetic orders.", "r²SCAN puts the filled 5f levels of plutonium too high and the empty ones too low, so the real gap may be much wider than r²SCAN's, as it was by 1.5 to 2 eV in our tests of three dioxides.", "r²SCAN+U can choose the wrong magnetic order, or give one to a crystal that really has none."], "caution": "Some of these results are doubtful; see the notes after them.", "values": {"electron_mass_mₑ": "over 50", "electron_density_of_states_mass_mₑ": 37, "effective_density_of_conduction_states_at_300_K_per_cm3": 5.6e+21, "conduction_bottom_at": "L", "distance_to_the_next_conduction_band_of_its_spin_eV": 0.56, "distance_to_the_conduction_bottom_of_the_other_spin_eV": 0.33, "hole_mass_mₑ": 2.5, "hole_density_of_states_mass_mₑ": 7.2, "effective_density_of_valence_states_at_300_K_per_cm3": 4.9e+20, "valence_top_at": "X", "distance_to_the_next_valence_band_of_its_spin_eV": 0.0, "distance_to_the_valence_top_of_the_other_spin_eV": 0.04}, "structure": {"cell": {"a": 8.288}, "sites": [["Ba", "8c", 0.25, 0.25, 0.25], ["Cr", "4a", 0, 0, 0], ["Pu", "4b", 0.5, 0.5, 0.5], ["O", "24e", 0.2429, 0, 0]], "relaxed_in": "r²SCAN+U (U = 1 eV on Cr)", "starting_structure": "a calculated one from the Open Quantum Materials Database"}, "ground_state": {"method": "r²SCAN+U", "program": "dft", "energy_above_hull_meV_per_atom": 0, "magnetic_order": "ferrimagnetic"}, "notes_on_the_results": {"notes": ["Electrons, whose edge lies at L: 910 mₑ in all directions. Their density-of-states mass, that of one band with both spins which would hold as many carriers as all their valleys do, is 36.7 mₑ. At the edge's own wavevector, the next band of its spin lies 0.57 eV higher. Among the states within 0.1 eV of the edge, that vertical distance falls to about 0.56 eV. The other spin's edge lies about 0.33 eV higher.", "Two bands of one spin meet at the valence top, to within 5 meV.", "The gap of these bands, 0.99 eV, is well under HSE06's, 2.44, so their edges may be other states than the real ones, or have other shapes.", "The remaining notes are on the crystal's structure and ground state.", "The ground state's moments on plutonium are the spins alone, without the orbital moments that spin–orbit coupling brings. The real moments on plutonium, and their order, may be quite different, or they may vanish."]}, "run_times": {"this_property": ["r²SCAN+U single point with band energies (10 atoms, 9×9×9 k-mesh, bands at 20 k-points, spin-polarised): 32 s on 4 vCPUs (Intel Xeon).", "r²SCAN+U single point with band energies, 4 runs (10 atoms, 9×9×9 k-mesh, spin-polarised): from 17 s (bands at 151 k-points) to 34 s (bands at 320 k-points) on 16 vCPUs, summing to 90 s.", "BoltzTraP2, band interpolation and Boltzmann transport (10 atoms, 8 bands, 254 irreducible k-points): 11 s on 4 vCPUs (AMD EPYC).", "Together these used 27 vCPU-minutes."]}}